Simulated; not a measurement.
{"material": "amorphous Ti₀.₇B₀.₃O₁.₅₉N₀.₁₈ on GaN", "family": "amorphous insulators on GaN and silicon carbide", "design": {"channel": "GaN", "host": "Ti", "guest": "B", "share": 0.3, "nitrogen": 0.1}, "what": "one periodic stack of amorphous Ti₀.₇B₀.₃O₁.₅₉N₀.₁₈ and GaN(0001), with two interfaces", "formula": "Ga120Ti30B13H18N129O75", "method": "Quenched from the melt with the learned potential PET-MAD, and partly relaxed in r²SCAN with the channel's inner planes held. The barriers use this stack's line-up, HSE06 edges for the channel, and dielectric-dependent PBE0 edges for the vibrating glass. The channel is two mirrored halves, whose backs are capped with hydrogen and face each other across a gap.", "check_against_measurements": {"summary": "Barriers for holes were compared with 18 photoemission values from three groups, mostly of simple oxides on GaN. A change of insulator within one group's values was 0.63 eV off, against 1.03 eV for predicting no change, but among the metal oxides alone it was hardly better than predicting no change. Barriers for electrons failed the same check (1.6 eV off, no better than no change), and oxynitrides, the interface's own dipole and the other properties are unchecked.", "properties": {"barrier for holes": {"bar": "missed, with an error in a change of 0.63 eV, where 0.5 was allowed and predicting no change gives 1.03", "least_change_taken_as_resolved": "0.65 eV"}}, "failed": {"barrier for electrons": "an error in a change of 1.63 eV, against a bar of 0.50 and 1.60 for predicting no change"}}, "known_limit": "Against 12 measured cases on GaN and SiC, ten of this method's conduction edges were within about 0.8 eV, as often high as low. MgO's was about 3 eV too low, and that of an oxide of Al and Ti 1.5 eV too high. So a change in the barrier for electrons between insulators was no better than predicting none.", "caveats": ["By our own rule, a cell is partly crystallised if its cations' strongest Bragg peak is over half a perfect crystal's. Glassy ones have 0.15 to 0.4 of it, and some lie between.", "The hybrid's gaps of these glasses can miss those of real films by about 2 eV either way. Silica's is 9.9 eV against a measured 8.9 (Afanas'ev and Stesmans, 2000), and MgO's barriers on GaN are 2.3 eV for holes and 0.1 for electrons, against a measured 1.2 and 2.8 (Supardan and colleagues, 2019)."], "against_photoemission": "This very pair wasn't compared. In the check's TiO₂ on GaN, the insulator's conduction edge over the channel's valence edge is 0.53 eV above one group's measured value, and the barrier for holes is 0.34 eV above one group's measured value. Nitrogen moves the valence edge, and this design may miss by another amount.", "quench_ps": 13.8, "partly_crystallised": false, "strongest_bragg_peak_of_the_cations": 0.321, "barriers_ev": {"electrons": 0.717, "holes": 0.771}, "r2scan_gap_at_one_k_point_ev": 2.282, "largest_force_left_ev_angstrom": 0.125, "structure_from_learned_potential": {"lattice_angstrom": [[9.567, 5.524, 0.0], [-9.567, 5.524, 0.0], [0.0, 0.0, 46.042]], "sites_fractional": [["Ga", 0.9971, 0.5015, 0.605], ["Ga", 0.1555, 0.827, 0.6115], ["Ga", 0.993, 0.9947, 0.6119], ["Ga", 0.1665, 0.3451, 0.6111], ["Ga", 0.335, 0.6711, 0.6062], ["Ga", 0.3275, 0.1668, 0.6074], ["Ga", 0.4974, 0.5003, 0.608], ["Ga", 0.6629, 0.8348, 0.6087], ["Ga", 0.4868, 0.997, 0.6136], ["Ga", 0.6629, 0.3332, 0.6075], ["Ga", 0.8245, 0.6631, 0.608], ["Ga", 0.8363, 0.1712, 0.6108], ["N", 0.1661, 0.669, 0.5942], ["N", 0.3226, 0.9959, 0.5961], ["N", 0.1584, 0.1695, 0.5976], ["N", 0.3341, 0.5025, 0.5946], ["N", 0.4997, 0.8415, 0.5956], ["N", 0.4963, 0.3328, 0.5938], ["N", 0.6613, 0.6675, 0.5942], ["N", 0.831, 0.0029, 0.5962], ["N", 0.6616, 0.163, 0.5983], ["N", 0.8271, 0.4983, 0.5935], ["N", 0.9934, 0.83, 0.5956], ["N", 0.9995, 0.3344, 0.5943], ["Ga", 0.1669, 0.6681, 0.5523], ["Ga", 0.3321, 0.9986, 0.5537], ["Ga", 0.1646, 0.1669, 0.554], ["Ga", 0.3333, 0.4996, 0.5525], ["Ga", 0.5008, 0.8356, 0.5532], ["Ga", 0.4996, 0.3334, 0.5521], ["Ga", 0.6661, 0.6668, 0.5524], ["Ga", 0.8337, 0.0007, 0.5537], ["Ga", 0.6658, 0.1651, 0.5542], ["Ga", 0.8321, 0.4999, 0.5518], ["Ga", 1.0, 0.8334, 0.5534], ["Ga", 0.0002, 0.3326, 0.5526], ["N", 0.0, 0.5, 0.5391], ["N", 0.1667, 0.8333, 0.5391], ["N", 0.0, 0.0, 0.5391], ["N", 0.1667, 0.3333, 0.5391], ["N", 0.3333, 0.6667, 0.5391], ["N", 0.3333, 0.1667, 0.5391], ["N", 0.5, 0.5, 0.5391], ["N", 0.6667, 0.8333, 0.5391], ["N", 0.5, 0.0, 0.5391], ["N", 0.6667, 0.3333, 0.5391], ["N", 0.8333, 0.6667, 0.5391], ["N", 0.8333, 0.1667, 0.5391], ["Ga", 0.0, 0.5, 0.4966], ["Ga", 0.1667, 0.8333, 0.4966], ["Ga", 0.0, 0.0, 0.4966], ["Ga", 0.1667, 0.3333, 0.4966], ["Ga", 0.3333, 0.6667, 0.4966], ["Ga", 0.3333, 0.1667, 0.4966], ["Ga", 0.5, 0.5, 0.4966], ["Ga", 0.6667, 0.8333, 0.4966], ["Ga", 0.5, 0.0, 0.4966], ["Ga", 0.6667, 0.3333, 0.4966], ["Ga", 0.8333, 0.6667, 0.4966], ["Ga", 0.8333, 0.1667, 0.4966], ["N", 0.1667, 0.6667, 0.4827], ["N", 0.3333, 1.0, 0.4827], ["N", 0.1667, 0.1667, 0.4827], ["N", 0.3333, 0.5, 0.4827], ["N", 0.5, 0.8333, 0.4827], ["N", 0.5, 0.3333, 0.4827], ["N", 0.6667, 0.6667, 0.4827], ["N", 0.8333, 1.0, 0.4827], ["N", 0.6667, 0.1667, 0.4827], ["N", 0.8333, 0.5, 0.4827], ["N", 0.0, 0.8333, 0.4827], ["N", 1.0, 0.3333, 0.4827], ["Ga", 0.1667, 0.6667, 0.4402], ["Ga", 0.3333, 1.0, 0.4402], ["Ga", 0.1667, 0.1667, 0.4402], ["Ga", 0.3333, 0.5, 0.4402], ["Ga", 0.5, 0.8333, 0.4402], ["Ga", 0.5, 0.3333, 0.4402], ["Ga", 0.6667, 0.6667, 0.4402], ["Ga", 0.8333, 1.0, 0.4402], ["Ga", 0.6667, 0.1667, 0.4402], ["Ga", 0.8333, 0.5, 0.4402], ["Ga", 0.0, 0.8333, 0.4402], ["Ga", 1.0, 0.3333, 0.4402], ["N", 0.0, 0.5, 0.4263], ["N", 0.1667, 0.8333, 0.4263], ["N", 0.0, 0.0, 0.4263], ["N", 0.1667, 0.3333, 0.4263], ["N", 0.3333, 0.6667, 0.4263], ["N", 0.3333, 0.1667, 0.4263], ["N", 0.5, 0.5, 0.4263], ["N", 0.6667, 0.8333, 0.4263], ["N", 0.5, 0.0, 0.4263], ["N", 0.6667, 0.3333, 0.4263], ["N", 0.8333, 0.6667, 0.4263], ["N", 0.8333, 0.1667, 0.4263], ["Ga", 0.0, 0.5, 0.3838], ["Ga", 0.1667, 0.8333, 0.3838], ["Ga", 0.0, 0.0, 0.3838], ["Ga", 0.1667, 0.3333, 0.3838], ["Ga", 0.3333, 0.6667, 0.3838], ["Ga", 0.3333, 0.1667, 0.3838], ["Ga", 0.5, 0.5, 0.3838], ["Ga", 0.6667, 0.8333, 0.3838], ["Ga", 0.5, 0.0, 0.3838], ["Ga", 0.6667, 0.3333, 0.3838], ["Ga", 0.8333, 0.6667, 0.3838], ["Ga", 0.8333, 0.1667, 0.3838], ["N", 0.1667, 0.6667, 0.3699], ["N", 0.3333, 1.0, 0.3699], ["N", 0.1667, 0.1667, 0.3699], ["N", 0.3333, 0.5, 0.3699], ["N", 0.5, 0.8333, 0.3699], ["N", 0.5, 0.3333, 0.3699], ["N", 0.6667, 0.6667, 0.3699], ["N", 0.8333, 1.0, 0.3699], ["N", 0.6667, 0.1667, 0.3699], ["N", 0.8333, 0.5, 0.3699], ["N", 0.0, 0.8333, 0.3699], ["N", 1.0, 0.3333, 0.3699], ["H", 0.3333, 1.0, 0.3477], ["H", 0.1667, 0.1667, 0.3477], ["H", 0.3333, 0.5, 0.3477], ["H", 0.5, 0.8333, 0.3477], ["H", 0.6667, 0.6667, 0.3477], ["H", 0.6667, 0.1667, 0.3477], ["H", 0.8333, 0.5, 0.3477], ["H", 0.0, 0.8333, 0.3477], ["H", 1.0, 0.3333, 0.3477], ["Ga", 0.0004, 0.505, 0.0008], ["Ga", 0.1692, 0.8367, 0.0011], ["Ga", 0.0029, 0.004, 0.9976], ["Ga", 0.1687, 0.3343, 0.0023], ["Ga", 0.3302, 0.668, 0.0032], ["Ga", 0.335, 0.1677, 0.9992], ["Ga", 0.4967, 0.5032, 0.0004], ["Ga", 0.6639, 0.8307, 0.002], ["Ga", 0.5001, 0.9942, 0.9988], ["Ga", 0.6687, 0.3324, 0.9994], ["Ga", 0.8299, 0.6638, 0.0003], ["Ga", 0.8398, 0.1695, 0.9989], ["N", 0.1647, 0.6701, 0.0155], ["N", 0.3386, 0.0035, 0.014], ["N", 0.1675, 0.1661, 0.0142], ["N", 0.3326, 0.5015, 0.0154], ["N", 0.4988, 0.8308, 0.0159], ["N", 0.5015, 0.3364, 0.0124], ["N", 0.665, 0.6654, 0.0148], ["N", 0.8353, 1.0, 0.0129], ["N", 0.6685, 0.1634, 0.0125], ["N", 0.8311, 0.4993, 0.0144], ["N", 0.9986, 0.8344, 0.0122], ["N", 0.0019, 0.3379, 0.014], ["Ga", 0.1661, 0.6671, 0.0572], ["Ga", 0.3348, 0.0008, 0.0562], ["Ga", 0.1667, 0.1658, 0.0563], ["Ga", 0.3337, 0.5003, 0.0572], ["Ga", 0.5, 0.8335, 0.0573], ["Ga", 0.5003, 0.3337, 0.0557], ["Ga", 0.6664, 0.6664, 0.0567], ["Ga", 0.8345, 0.0005, 0.0558], ["Ga", 0.6669, 0.1657, 0.0555], ["Ga", 0.8328, 0.4998, 0.0564], ["Ga", 0.9997, 0.8339, 0.0556], ["Ga", 0.9999, 0.334, 0.0564], ["N", 0.0, 0.5, 0.0703], ["N", 0.1667, 0.8333, 0.0703], ["N", 0.0, 0.0, 0.0703], ["N", 0.1667, 0.3333, 0.0703], ["N", 0.3333, 0.6667, 0.0703], ["N", 0.3333, 0.1667, 0.0703], ["N", 0.5, 0.5, 0.0703], ["N", 0.6667, 0.8333, 0.0703], ["N", 0.5, 0.0, 0.0703], ["N", 0.6667, 0.3333, 0.0703], ["N", 0.8333, 0.6667, 0.0703], ["N", 0.8333, 0.1667, 0.0703], ["Ga", 0.0, 0.5, 0.1128], ["Ga", 0.1667, 0.8333, 0.1128], ["Ga", 0.0, 0.0, 0.1128], ["Ga", 0.1667, 0.3333, 0.1128], ["Ga", 0.3333, 0.6667, 0.1128], ["Ga", 0.3333, 0.1667, 0.1128], ["Ga", 0.5, 0.5, 0.1128], ["Ga", 0.6667, 0.8333, 0.1128], ["Ga", 0.5, 0.0, 0.1128], ["Ga", 0.6667, 0.3333, 0.1128], ["Ga", 0.8333, 0.6667, 0.1128], ["Ga", 0.8333, 0.1667, 0.1128], ["N", 0.1667, 0.6667, 0.1267], ["N", 0.3333, 1.0, 0.1267], ["N", 0.1667, 0.1667, 0.1267], ["N", 0.3333, 0.5, 0.1267], ["N", 0.5, 0.8333, 0.1267], ["N", 0.5, 0.3333, 0.1267], ["N", 0.6667, 0.6667, 0.1267], ["N", 0.8333, 1.0, 0.1267], ["N", 0.6667, 0.1667, 0.1267], ["N", 0.8333, 0.5, 0.1267], ["N", 0.0, 0.8333, 0.1267], ["N", 1.0, 0.3333, 0.1267], ["Ga", 0.1667, 0.6667, 0.1692], ["Ga", 0.3333, 1.0, 0.1692], ["Ga", 0.1667, 0.1667, 0.1692], ["Ga", 0.3333, 0.5, 0.1692], ["Ga", 0.5, 0.8333, 0.1692], ["Ga", 0.5, 0.3333, 0.1692], ["Ga", 0.6667, 0.6667, 0.1692], ["Ga", 0.8333, 1.0, 0.1692], ["Ga", 0.6667, 0.1667, 0.1692], ["Ga", 0.8333, 0.5, 0.1692], ["Ga", 0.0, 0.8333, 0.1692], ["Ga", 1.0, 0.3333, 0.1692], ["N", 0.0, 0.5, 0.1831], ["N", 0.1667, 0.8333, 0.1831], ["N", 0.0, 0.0, 0.1831], ["N", 0.1667, 0.3333, 0.1831], ["N", 0.3333, 0.6667, 0.1831], ["N", 0.3333, 0.1667, 0.1831], ["N", 0.5, 0.5, 0.1831], ["N", 0.6667, 0.8333, 0.1831], ["N", 0.5, 0.0, 0.1831], ["N", 0.6667, 0.3333, 0.1831], ["N", 0.8333, 0.6667, 0.1831], ["N", 0.8333, 0.1667, 0.1831], ["Ga", 0.0, 0.5, 0.2256], ["Ga", 0.1667, 0.8333, 0.2256], ["Ga", 0.0, 0.0, 0.2256], ["Ga", 0.1667, 0.3333, 0.2256], ["Ga", 0.3333, 0.6667, 0.2256], ["Ga", 0.3333, 0.1667, 0.2256], ["Ga", 0.5, 0.5, 0.2256], ["Ga", 0.6667, 0.8333, 0.2256], ["Ga", 0.5, 0.0, 0.2256], ["Ga", 0.6667, 0.3333, 0.2256], ["Ga", 0.8333, 0.6667, 0.2256], ["Ga", 0.8333, 0.1667, 0.2256], ["N", 0.1667, 0.6667, 0.2395], ["N", 0.3333, 1.0, 0.2395], ["N", 0.1667, 0.1667, 0.2395], ["N", 0.3333, 0.5, 0.2395], ["N", 0.5, 0.8333, 0.2395], ["N", 0.5, 0.3333, 0.2395], ["N", 0.6667, 0.6667, 0.2395], ["N", 0.8333, 1.0, 0.2395], ["N", 0.6667, 0.1667, 0.2395], ["N", 0.8333, 0.5, 0.2395], ["N", 0.0, 0.8333, 0.2395], ["N", 1.0, 0.3333, 0.2395], ["H", 0.3333, 1.0, 0.2617], ["H", 0.1667, 0.1667, 0.2617], ["H", 0.3333, 0.5, 0.2617], ["H", 0.5, 0.8333, 0.2617], ["H", 0.6667, 0.6667, 0.2617], ["H", 0.6667, 0.1667, 0.2617], ["H", 0.8333, 0.5, 0.2617], ["H", 0.0, 0.8333, 0.2617], ["H", 1.0, 0.3333, 0.2617], ["Ti", 0.9465, 0.627, 0.6693], ["O", 0.0411, 0.0386, 0.9573], ["Ti", 0.4415, 0.6337, 0.764], ["N", 0.1272, 0.076, 0.8013], ["O", 0.4094, 0.5942, 0.8027], ["O", 0.701, 0.7899, 0.8576], ["Ti", 0.1743, 0.39, 0.7368], ["Ti", 0.065, 0.054, 0.8761], ["O", 0.5525, 0.0836, 0.7751], ["O", 0.6844, 0.3206, 0.96], ["O", 0.9951, 0.5403, 0.9622], ["O", 0.1774, 0.9799, 0.7424], ["O", 0.7031, 0.4381, 0.8492], ["O", 0.7177, 0.736, 0.9069], ["O", 0.0426, 0.3999, 0.7611], ["Ti", 0.6868, 0.3533, 0.9228], ["O", 0.9766, 0.4957, 0.6443], ["O", 0.6513, 0.5886, 0.8203], ["Ti", 0.4868, 0.17, 0.6707], ["O", 0.5145, 0.8202, 0.7619], ["O", 0.7777, 0.005, 0.7536], ["Ti", 0.9055, 0.1241, 0.727], ["O", 0.405, 0.2435, 0.6978], ["O", 0.5168, 0.483, 0.6492], ["O", 0.155, 0.7158, 0.9102], ["O", 0.3873, 0.6948, 0.9145], ["O", 0.6848, 0.7434, 0.7057], ["B", 0.4892, 0.1463, 0.7664], ["Ti", 0.757, 0.9719, 0.8403], ["Ti", 0.1893, 0.0483, 0.9355], ["O", 0.7893, 0.1164, 0.8096], ["B", 0.6182, 0.4887, 0.8412], ["O", 0.0372, 0.2451, 0.8071], ["N", 0.951, 0.9445, 0.6513], ["Ti", 0.0317, 0.5393, 0.9254], ["Ti", 0.3406, 0.316, 0.8801], ["O", 0.8603, 0.9665, 0.8862], ["O", 0.8883, 0.2161, 0.65], ["Ti", 0.7811, 0.7967, 0.6702], ["O", 0.077, 0.8334, 0.8003], ["O", 0.3663, 0.487, 0.9013], ["O", 0.8469, 0.7236, 0.7597], ["B", 0.0489, 0.1327, 0.8153], ["Ti", 0.6473, 0.9747, 0.7795], ["O", 0.35, 0.1983, 0.6468], ["N", 0.4339, 0.9916, 0.6544], ["O", 0.0856, 0.9201, 0.899], ["O", 0.11, 0.9432, 0.8465], ["N", 0.1963, 0.4123, 0.6522], ["O", 0.2918, 0.3392, 0.7584], ["O", 0.8218, 0.2525, 0.7391], ["O", 0.2894, 0.5748, 0.7425], ["O", 0.9352, 0.2103, 0.9029], ["B", 0.3953, 0.6208, 0.8913], ["O", 0.2868, 0.6484, 0.9631], ["O", 0.9564, 0.0526, 0.8378], ["O", 0.4763, 0.5372, 0.9601], ["O", 0.668, 0.0358, 0.8632], ["Ti", 0.4462, 0.3701, 0.7314], ["O", 0.8711, 0.4739, 0.7514], ["O", 0.6367, 0.1804, 0.9036], ["B", 0.6414, 0.483, 0.6509], ["O", 0.3276, 0.1573, 0.9595], ["Ti", 0.2047, 0.1311, 0.763], ["Ti", 0.9762, 0.687, 0.7744], ["O", 0.6582, 0.8072, 0.6481], ["O", 0.9097, 0.5569, 0.8045], ["O", 0.5467, 0.5604, 0.7478], ["Ti", 0.8876, 0.4933, 0.8394], ["O", 0.6203, 0.1988, 0.6984], ["Ti", 0.7511, 0.355, 0.7165], ["N", 0.4924, 0.9303, 0.9599], ["O", 0.3242, 0.4063, 0.7065], ["N", 0.1773, 0.18, 0.9095], ["N", 0.778, 0.6147, 0.6493], ["O", 0.4192, 0.2012, 0.8786], ["O", 0.3292, 0.908, 0.8634], ["O", 0.3434, 0.6821, 0.6466], ["O", 0.023, 0.6523, 0.8584], ["O", 0.9129, 0.3414, 0.8321], ["O", 0.2601, 0.8739, 0.7077], ["Ti", 0.7388, 0.6474, 0.7275], ["O", 0.6, 0.4537, 0.9187], ["B", 0.9142, 0.2406, 0.816], ["Ti", 0.7516, 0.0961, 0.8991], ["O", 0.062, 0.1568, 0.7445], ["B", 0.7595, 0.8252, 0.8848], ["B", 0.9185, 0.3812, 0.7525], ["O", 0.4917, 0.4575, 0.8545], ["Ti", 0.6477, 0.6186, 0.9379], ["N", 0.4236, 0.2126, 0.7583], ["B", 0.5976, 0.8995, 0.9488], ["Ti", 0.5282, 0.6488, 0.8327], ["Ti", 0.2796, 0.8107, 0.6721], ["B", 0.2494, 0.5606, 0.661], ["O", 0.3474, 0.9925, 0.9171], ["O", 0.6458, 0.4467, 0.719], ["O", 0.8914, 0.6966, 0.7], ["O", 0.8933, 0.0084, 0.6961], ["Ti", 0.0026, 0.3703, 0.6696], ["O", 0.1986, 0.3469, 0.9623], ["O", 0.8905, 0.4486, 0.6915], ["O", 0.1158, 0.7419, 0.747], ["O", 0.6515, 0.9507, 0.9218], ["O", 0.9009, 0.1859, 0.9606], ["O", 0.1985, 0.8594, 0.9612], ["Ti", 0.3197, 0.8299, 0.9402], ["B", 0.1052, 0.9466, 0.8162], ["Ti", 0.1456, 0.8142, 0.8754], ["O", 0.0286, 0.3059, 0.7064], ["O", 0.1213, 0.4359, 0.9234], ["Ti", 0.2943, 0.3006, 0.6724], ["O", 0.6314, 0.8552, 0.8125], ["N", 0.1199, 0.7776, 0.6525], ["Ti", 0.4501, 0.0617, 0.8851], ["O", 0.4228, 0.6593, 0.8635], ["O", 0.6374, 0.3522, 0.6491], ["O", 0.6461, 0.8204, 0.9618], ["O", 0.2016, 0.2287, 0.8561], ["O", 0.8625, 0.4558, 0.9078], ["B", 0.1843, 0.8645, 0.7322], ["Ti", 0.3077, 0.5208, 0.941], ["Ti", 0.0428, 0.2276, 0.9361], ["O", 0.7827, 0.6442, 0.9612], ["O", 0.1244, 0.1557, 0.6775], ["O", 0.1892, 0.5896, 0.6837], ["B", 0.9944, 0.0411, 0.6742]]}, "structure_after_r2scan": {"lattice_angstrom": [[9.567, 5.524, 0.0], [-9.567, 5.524, 0.0], [0.0, 0.0, 46.042]], "sites_fractional": [["Ga", 0.9988, 0.5009, 0.6053], ["Ga", 0.1582, 0.827, 0.6116], ["Ga", 0.995, 0.9943, 0.612], ["Ga", 0.1697, 0.3449, 0.6113], ["Ga", 0.3367, 0.6711, 0.6065], ["Ga", 0.3302, 0.1672, 0.6077], ["Ga", 0.5, 0.5008, 0.6082], ["Ga", 0.6654, 0.8348, 0.6088], ["Ga", 0.4894, 0.9975, 0.6136], ["Ga", 0.6652, 0.3337, 0.6076], ["Ga", 0.8271, 0.6633, 0.6082], ["Ga", 0.8404, 0.172, 0.6113], ["N", 0.168, 0.6686, 0.5943], ["N", 0.3251, 0.9963, 0.5962], ["N", 0.161, 0.1694, 0.5977], ["N", 0.337, 0.5034, 0.5948], ["N", 0.5016, 0.8412, 0.5958], ["N", 0.4989, 0.3336, 0.5939], ["N", 0.6637, 0.6675, 0.5943], ["N", 0.8332, 0.0031, 0.5964], ["N", 0.6649, 0.1641, 0.5985], ["N", 0.8293, 0.4986, 0.5937], ["N", 0.9958, 0.8297, 0.5957], ["N", 0.0024, 0.3349, 0.5944], ["Ga", 0.1671, 0.6681, 0.5525], ["Ga", 0.3321, 0.9986, 0.5537], ["Ga", 0.1648, 0.167, 0.5542], ["Ga", 0.3336, 0.4997, 0.5526], ["Ga", 0.501, 0.8357, 0.5533], ["Ga", 0.4999, 0.3336, 0.5523], ["Ga", 0.6663, 0.6668, 0.5525], ["Ga", 0.834, 0.0008, 0.5538], ["Ga", 0.6662, 0.1652, 0.5543], ["Ga", 0.8324, 0.5001, 0.552], ["Ga", 0.0001, 0.8332, 0.5534], ["Ga", 0.0006, 0.3327, 0.5527], ["N", 0.0, 0.5, 0.5391], ["N", 0.1667, 0.8333, 0.5391], ["N", 0.0, 0.0, 0.5391], ["N", 0.1667, 0.3333, 0.5391], ["N", 0.3333, 0.6667, 0.5391], ["N", 0.3333, 0.1667, 0.5391], ["N", 0.5, 0.5, 0.5391], ["N", 0.6667, 0.8333, 0.5391], ["N", 0.5, 0.0, 0.5391], ["N", 0.6667, 0.3333, 0.5391], ["N", 0.8333, 0.6667, 0.5391], ["N", 0.8333, 0.1667, 0.5391], ["Ga", 0.0, 0.5, 0.4966], ["Ga", 0.1667, 0.8333, 0.4966], ["Ga", 0.0, 0.0, 0.4966], ["Ga", 0.1667, 0.3333, 0.4966], ["Ga", 0.3333, 0.6667, 0.4966], ["Ga", 0.3333, 0.1667, 0.4966], ["Ga", 0.5, 0.5, 0.4966], ["Ga", 0.6667, 0.8333, 0.4966], ["Ga", 0.5, 0.0, 0.4966], ["Ga", 0.6667, 0.3333, 0.4966], ["Ga", 0.8333, 0.6667, 0.4966], ["Ga", 0.8333, 0.1667, 0.4966], ["N", 0.1667, 0.6667, 0.4827], ["N", 0.3333, 1.0, 0.4827], ["N", 0.1667, 0.1667, 0.4827], ["N", 0.3333, 0.5, 0.4827], ["N", 0.5, 0.8333, 0.4827], ["N", 0.5, 0.3333, 0.4827], ["N", 0.6667, 0.6667, 0.4827], ["N", 0.8333, 1.0, 0.4827], ["N", 0.6667, 0.1667, 0.4827], ["N", 0.8333, 0.5, 0.4827], ["N", 0.0, 0.8333, 0.4827], ["N", 1.0, 0.3333, 0.4827], ["Ga", 0.1667, 0.6667, 0.4402], ["Ga", 0.3333, 1.0, 0.4402], ["Ga", 0.1667, 0.1667, 0.4402], ["Ga", 0.3333, 0.5, 0.4402], ["Ga", 0.5, 0.8333, 0.4402], ["Ga", 0.5, 0.3333, 0.4402], ["Ga", 0.6667, 0.6667, 0.4402], ["Ga", 0.8333, 1.0, 0.4402], ["Ga", 0.6667, 0.1667, 0.4402], ["Ga", 0.8333, 0.5, 0.4402], ["Ga", 0.0, 0.8333, 0.4402], ["Ga", 1.0, 0.3333, 0.4402], ["N", 0.0, 0.5, 0.4263], ["N", 0.1667, 0.8333, 0.4263], ["N", 0.0, 0.0, 0.4263], ["N", 0.1667, 0.3333, 0.4263], ["N", 0.3333, 0.6667, 0.4263], ["N", 0.3333, 0.1667, 0.4263], ["N", 0.5, 0.5, 0.4263], ["N", 0.6667, 0.8333, 0.4263], ["N", 0.5, 0.0, 0.4263], ["N", 0.6667, 0.3333, 0.4263], ["N", 0.8333, 0.6667, 0.4263], ["N", 0.8333, 0.1667, 0.4263], ["Ga", 0.0, 0.5, 0.3838], ["Ga", 0.1667, 0.8333, 0.3838], ["Ga", 0.0, 0.0, 0.3838], ["Ga", 0.1667, 0.3333, 0.3838], ["Ga", 0.3333, 0.6667, 0.3838], ["Ga", 0.3333, 0.1667, 0.3838], ["Ga", 0.5, 0.5, 0.3838], ["Ga", 0.6667, 0.8333, 0.3838], ["Ga", 0.5, 0.0, 0.3838], ["Ga", 0.6667, 0.3333, 0.3838], ["Ga", 0.8333, 0.6667, 0.3838], ["Ga", 0.8333, 0.1667, 0.3838], ["N", 0.1667, 0.6667, 0.3699], ["N", 0.3333, 1.0, 0.3699], ["N", 0.1667, 0.1667, 0.3699], ["N", 0.3333, 0.5, 0.3699], ["N", 0.5, 0.8333, 0.3699], ["N", 0.5, 0.3333, 0.3699], ["N", 0.6667, 0.6667, 0.3699], ["N", 0.8333, 1.0, 0.3699], ["N", 0.6667, 0.1667, 0.3699], ["N", 0.8333, 0.5, 0.3699], ["N", 0.0, 0.8333, 0.3699], ["N", 1.0, 0.3333, 0.3699], ["H", 0.3333, 1.0, 0.3477], ["H", 0.1667, 0.1667, 0.3477], ["H", 0.3333, 0.5, 0.3477], ["H", 0.5, 0.8333, 0.3477], ["H", 0.6667, 0.6667, 0.3477], ["H", 0.6667, 0.1667, 0.3477], ["H", 0.8333, 0.5, 0.3477], ["H", 0.0, 0.8333, 0.3477], ["H", 1.0, 0.3333, 0.3477], ["Ga", 0.0015, 0.5033, 0.0008], ["Ga", 0.1704, 0.8353, 0.0012], ["Ga", 0.0044, 0.0035, 0.9975], ["Ga", 0.17, 0.3327, 0.0023], ["Ga", 0.3311, 0.6657, 0.0028], ["Ga", 0.3362, 0.166, 0.9993], ["Ga", 0.4985, 0.502, 0.0003], ["Ga", 0.6652, 0.8295, 0.0019], ["Ga", 0.5015, 0.9923, 0.9985], ["Ga", 0.6702, 0.3306, 0.9992], ["Ga", 0.8308, 0.6625, 0.9999], ["Ga", 0.8409, 0.1686, 0.999], ["N", 0.1662, 0.6687, 0.0154], ["N", 0.3401, 0.0018, 0.0139], ["N", 0.1689, 0.1647, 0.0143], ["N", 0.3343, 0.5003, 0.0153], ["N", 0.4995, 0.8288, 0.0157], ["N", 0.5032, 0.3352, 0.0123], ["N", 0.6665, 0.6643, 0.0147], ["N", 0.8368, 0.999, 0.013], ["N", 0.6695, 0.1619, 0.0126], ["N", 0.8324, 0.4983, 0.0142], ["N", 0.9997, 0.8336, 0.012], ["N", 0.0036, 0.3369, 0.0141], ["Ga", 0.1663, 0.667, 0.0571], ["Ga", 0.3351, 0.0006, 0.0561], ["Ga", 0.1668, 0.1656, 0.0563], ["Ga", 0.3338, 0.5003, 0.0571], ["Ga", 0.5, 0.8334, 0.0571], ["Ga", 0.5005, 0.3336, 0.0556], ["Ga", 0.6665, 0.6662, 0.0566], ["Ga", 0.8345, 0.0003, 0.0558], ["Ga", 0.6668, 0.1654, 0.0555], ["Ga", 0.8329, 0.4997, 0.0563], ["Ga", 0.9996, 0.8338, 0.0555], ["Ga", 0.0001, 0.3339, 0.0564], ["N", 0.0, 0.5, 0.0703], ["N", 0.1667, 0.8333, 0.0703], ["N", 0.0, 0.0, 0.0703], ["N", 0.1667, 0.3333, 0.0703], ["N", 0.3333, 0.6667, 0.0703], ["N", 0.3333, 0.1667, 0.0703], ["N", 0.5, 0.5, 0.0703], ["N", 0.6667, 0.8333, 0.0703], ["N", 0.5, 0.0, 0.0703], ["N", 0.6667, 0.3333, 0.0703], ["N", 0.8333, 0.6667, 0.0703], ["N", 0.8333, 0.1667, 0.0703], ["Ga", 0.0, 0.5, 0.1128], ["Ga", 0.1667, 0.8333, 0.1128], ["Ga", 0.0, 0.0, 0.1128], ["Ga", 0.1667, 0.3333, 0.1128], ["Ga", 0.3333, 0.6667, 0.1128], ["Ga", 0.3333, 0.1667, 0.1128], ["Ga", 0.5, 0.5, 0.1128], ["Ga", 0.6667, 0.8333, 0.1128], ["Ga", 0.5, 0.0, 0.1128], ["Ga", 0.6667, 0.3333, 0.1128], ["Ga", 0.8333, 0.6667, 0.1128], ["Ga", 0.8333, 0.1667, 0.1128], ["N", 0.1667, 0.6667, 0.1267], ["N", 0.3333, 1.0, 0.1267], ["N", 0.1667, 0.1667, 0.1267], ["N", 0.3333, 0.5, 0.1267], ["N", 0.5, 0.8333, 0.1267], ["N", 0.5, 0.3333, 0.1267], ["N", 0.6667, 0.6667, 0.1267], ["N", 0.8333, 1.0, 0.1267], ["N", 0.6667, 0.1667, 0.1267], ["N", 0.8333, 0.5, 0.1267], ["N", 0.0, 0.8333, 0.1267], ["N", 1.0, 0.3333, 0.1267], ["Ga", 0.1667, 0.6667, 0.1692], ["Ga", 0.3333, 1.0, 0.1692], ["Ga", 0.1667, 0.1667, 0.1692], ["Ga", 0.3333, 0.5, 0.1692], ["Ga", 0.5, 0.8333, 0.1692], ["Ga", 0.5, 0.3333, 0.1692], ["Ga", 0.6667, 0.6667, 0.1692], ["Ga", 0.8333, 1.0, 0.1692], ["Ga", 0.6667, 0.1667, 0.1692], ["Ga", 0.8333, 0.5, 0.1692], ["Ga", 0.0, 0.8333, 0.1692], ["Ga", 1.0, 0.3333, 0.1692], ["N", 0.0, 0.5, 0.1831], ["N", 0.1667, 0.8333, 0.1831], ["N", 0.0, 0.0, 0.1831], ["N", 0.1667, 0.3333, 0.1831], ["N", 0.3333, 0.6667, 0.1831], ["N", 0.3333, 0.1667, 0.1831], ["N", 0.5, 0.5, 0.1831], ["N", 0.6667, 0.8333, 0.1831], ["N", 0.5, 0.0, 0.1831], ["N", 0.6667, 0.3333, 0.1831], ["N", 0.8333, 0.6667, 0.1831], ["N", 0.8333, 0.1667, 0.1831], ["Ga", 0.0, 0.5, 0.2256], ["Ga", 0.1667, 0.8333, 0.2256], ["Ga", 0.0, 0.0, 0.2256], ["Ga", 0.1667, 0.3333, 0.2256], ["Ga", 0.3333, 0.6667, 0.2256], ["Ga", 0.3333, 0.1667, 0.2256], ["Ga", 0.5, 0.5, 0.2256], ["Ga", 0.6667, 0.8333, 0.2256], ["Ga", 0.5, 0.0, 0.2256], ["Ga", 0.6667, 0.3333, 0.2256], ["Ga", 0.8333, 0.6667, 0.2256], ["Ga", 0.8333, 0.1667, 0.2256], ["N", 0.1667, 0.6667, 0.2395], ["N", 0.3333, 1.0, 0.2395], ["N", 0.1667, 0.1667, 0.2395], ["N", 0.3333, 0.5, 0.2395], ["N", 0.5, 0.8333, 0.2395], ["N", 0.5, 0.3333, 0.2395], ["N", 0.6667, 0.6667, 0.2395], ["N", 0.8333, 1.0, 0.2395], ["N", 0.6667, 0.1667, 0.2395], ["N", 0.8333, 0.5, 0.2395], ["N", 0.0, 0.8333, 0.2395], ["N", 1.0, 0.3333, 0.2395], ["H", 0.3333, 1.0, 0.2617], ["H", 0.1667, 0.1667, 0.2617], ["H", 0.3333, 0.5, 0.2617], ["H", 0.5, 0.8333, 0.2617], ["H", 0.6667, 0.6667, 0.2617], ["H", 0.6667, 0.1667, 0.2617], ["H", 0.8333, 0.5, 0.2617], ["H", 0.0, 0.8333, 0.2617], ["H", 1.0, 0.3333, 0.2617], ["Ti", 0.9541, 0.6256, 0.6694], ["O", 0.0429, 0.0388, 0.957], ["Ti", 0.4517, 0.635, 0.7642], ["N", 0.1394, 0.07, 0.8017], ["O", 0.4222, 0.5924, 0.8026], ["O", 0.7131, 0.7841, 0.8562], ["Ti", 0.1832, 0.386, 0.7376], ["Ti", 0.0698, 0.0427, 0.8759], ["O", 0.5641, 0.0851, 0.7758], ["O", 0.6892, 0.3141, 0.96], ["O", 0.9995, 0.5337, 0.9619], ["O", 0.188, 0.973, 0.7439], ["O", 0.7113, 0.4286, 0.8501], ["O", 0.7113, 0.7244, 0.9059], ["O", 0.0457, 0.3884, 0.7614], ["Ti", 0.6923, 0.3444, 0.9227], ["O", 0.98, 0.4939, 0.6445], ["O", 0.6578, 0.5748, 0.82], ["Ti", 0.4947, 0.1717, 0.6707], ["O", 0.5219, 0.8212, 0.7611], ["O", 0.7887, 0.9991, 0.7535], ["Ti", 0.9158, 0.1212, 0.7273], ["O", 0.4141, 0.245, 0.6978], ["O", 0.5223, 0.4842, 0.6494], ["O", 0.1627, 0.7103, 0.9105], ["O", 0.3952, 0.687, 0.9143], ["O", 0.6956, 0.7436, 0.7059], ["B", 0.5005, 0.1469, 0.7667], ["Ti", 0.768, 0.9661, 0.8385], ["Ti", 0.194, 0.0441, 0.9353], ["O", 0.8047, 0.1142, 0.8088], ["B", 0.6258, 0.4776, 0.8415], ["O", 0.0528, 0.2418, 0.8077], ["N", 0.9583, 0.9441, 0.6514], ["Ti", 0.0371, 0.5322, 0.9252], ["Ti", 0.3433, 0.3069, 0.8799], ["O", 0.8699, 0.9544, 0.887], ["O", 0.8978, 0.2169, 0.6502], ["Ti", 0.7877, 0.7976, 0.67], ["O", 0.0853, 0.8256, 0.8004], ["O", 0.3725, 0.4786, 0.9014], ["O", 0.8544, 0.7177, 0.7604], ["B", 0.0629, 0.1286, 0.8156], ["Ti", 0.6574, 0.9733, 0.7789], ["O", 0.3566, 0.1984, 0.647], ["N", 0.4389, 0.9906, 0.6545], ["O", 0.0909, 0.9112, 0.8991], ["O", 0.1176, 0.935, 0.8466], ["N", 0.2032, 0.4108, 0.6522], ["O", 0.3005, 0.3352, 0.759], ["O", 0.8253, 0.2452, 0.7391], ["O", 0.2954, 0.5706, 0.7437], ["O", 0.9408, 0.1997, 0.9035], ["B", 0.404, 0.6128, 0.8912], ["O", 0.2916, 0.6444, 0.9627], ["O", 0.966, 0.0452, 0.8375], ["O", 0.4797, 0.531, 0.9599], ["O", 0.6837, 0.0306, 0.8623], ["Ti", 0.4552, 0.369, 0.7321], ["O", 0.8767, 0.4662, 0.752], ["O", 0.6414, 0.1722, 0.9029], ["B", 0.6473, 0.4849, 0.6511], ["O", 0.3303, 0.1522, 0.9597], ["Ti", 0.2155, 0.1272, 0.7632], ["Ti", 0.9833, 0.6807, 0.7748], ["O", 0.6649, 0.8082, 0.6481], ["O", 0.914, 0.5485, 0.8049], ["O", 0.5544, 0.5591, 0.7476], ["Ti", 0.8959, 0.4852, 0.8395], ["O", 0.6284, 0.1983, 0.6977], ["Ti", 0.7586, 0.353, 0.7168], ["N", 0.4958, 0.9282, 0.9594], ["O", 0.331, 0.4042, 0.7074], ["N", 0.1848, 0.1721, 0.9093], ["N", 0.784, 0.6165, 0.6496], ["O", 0.4241, 0.1945, 0.8778], ["O", 0.3365, 0.8999, 0.8638], ["O", 0.3449, 0.6812, 0.6469], ["O", 0.0314, 0.6428, 0.8588], ["O", 0.9258, 0.3361, 0.8325], ["O", 0.2666, 0.8695, 0.708], ["Ti", 0.7487, 0.6463, 0.7277], ["O", 0.6055, 0.4446, 0.9186], ["B", 0.9292, 0.2374, 0.8159], ["Ti", 0.758, 0.0896, 0.8987], ["O", 0.0723, 0.1511, 0.7445], ["B", 0.7644, 0.8158, 0.8841], ["B", 0.9224, 0.3722, 0.7529], ["O", 0.4994, 0.4495, 0.8545], ["Ti", 0.649, 0.6088, 0.9373], ["N", 0.4345, 0.2131, 0.7584], ["B", 0.6003, 0.8958, 0.9484], ["Ti", 0.5388, 0.6382, 0.833], ["Ti", 0.2882, 0.8129, 0.672], ["B", 0.2539, 0.5578, 0.6612], ["O", 0.3492, 0.9884, 0.9171], ["O", 0.6549, 0.4462, 0.719], ["O", 0.8993, 0.6919, 0.7007], ["O", 0.9017, 0.007, 0.6962], ["Ti", 0.0112, 0.3705, 0.6705], ["O", 0.2007, 0.3417, 0.9625], ["O", 0.8988, 0.4476, 0.6921], ["O", 0.1218, 0.7337, 0.7471], ["O", 0.6535, 0.9441, 0.9212], ["O", 0.9025, 0.1842, 0.9609], ["O", 0.1996, 0.8536, 0.9613], ["Ti", 0.3207, 0.8252, 0.9406], ["B", 0.1144, 0.9397, 0.8162], ["Ti", 0.1529, 0.8069, 0.8756], ["O", 0.0366, 0.3033, 0.707], ["O", 0.1259, 0.4291, 0.9231], ["Ti", 0.3017, 0.3002, 0.6729], ["O", 0.6429, 0.8524, 0.8109], ["N", 0.1266, 0.7763, 0.6527], ["Ti", 0.4537, 0.0558, 0.8855], ["O", 0.4329, 0.651, 0.8634], ["O", 0.6434, 0.354, 0.6492], ["O", 0.6484, 0.8179, 0.9619], ["O", 0.2056, 0.2189, 0.8558], ["O", 0.8678, 0.4462, 0.9077], ["B", 0.192, 0.8579, 0.7328], ["Ti", 0.3108, 0.5147, 0.9404], ["Ti", 0.0441, 0.2165, 0.9374], ["O", 0.7858, 0.6404, 0.9608], ["O", 0.1328, 0.154, 0.678], ["O", 0.1897, 0.5807, 0.6839], ["B", 0.0033, 0.0397, 0.6745]]}, "definitions": "The barrier for holes is the channel's valence edge less the insulator's, and that for electrons is the insulator's conduction edge less the channel's. By our own rule, the glass's valence edge passes over one filled level for every 20 anions, which in oxides usually puts it 0.2 to 0.7 eV under the highest, and with nitrogen can put it further. Its conduction edge passes over up to as many empty levels that are spread over fewer than ten atoms.", "run_times": ["r²SCAN and HSE06 on the channel's crystal (4 atoms): 11 s on 16 vCPUs (Intel Xeon).", "melt, quench and vibrations of the glass with PET-MAD, 6 runs (111 atoms): 938 to 2,331 s each on 4 vCPUs (AMD EPYC, Intel Xeon).", "r²SCAN relaxation of the glass in the DFT code, 6 runs (111 atoms): 244 to 857 s each on 16 vCPUs (AMD EPYC, Intel Xeon).", "levels of the glass in the DFT code, once with HSE06 and twice with dielectric-dependent PBE0, 6 runs (111 atoms): 307 to 549 s each on 16 vCPUs (AMD EPYC, Intel Xeon).", "melt and quench of the insulator on the channel with PET-MAD, 10 runs (295 atoms): 966 to 1,908 s each on 16 vCPUs (AMD EPYC, Intel Xeon).", "r²SCAN relaxation of the stack in the DFT code, 10 runs (385 atoms): 382 to 1,421 s each on 16 vCPUs (AMD EPYC, Intel Xeon)."]}